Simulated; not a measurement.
{"material": "amorphous Si₆₄B₃₆ at 2.424 g/cm³", "family": "covalent amorphous films", "design": {"base": "B", "second": "Si", "second_percent": 64, "third": null, "third_percent": 0, "fourth": null, "fourth_percent": 0, "packing": 103}, "nominal_atomic_percent": {"B": 36.0, "Si": 64.0}, "method": "One cell of this glass, which learned potentials quenched from the melt and DFT then relaxed. One cell's values scatter about the glass's. Springs hindered gas molecules from forming while it was hot, and where there is Si they also hinder any O from bonding to C or H. The density is an input. So fast a quench leaves far more dangling bonds than a real film has, and the composition may really crystallise or unmix. VASP then calculated the cells in r²SCAN+rVV10 at one k-point, without spin. A cell counts as relaxed if no force is over 0.15 eV/Å. A learned potential proposes how the ions follow a strain or a field, and directions in which it slides are pinned. That can leave one cell's modulus a fifth too high. The moduli are Voigt's averages, an upper bound. Neighbours are counted within 0.4 Å of the sum of their covalent radii but not across four-membered rings, and their means are over the atoms other than hydrogen. The mean bond length averages each kind of bond's median, and leaves out bonds to hydrogen. The formation energy is from the elements' crystals and molecules, whose runs had their own cutoff and k-meshes, with no correction. The electrons' responses are plain r²SCAN's. The spectrum is of independent electrons on a finer mesh, with the empty bands raised by HSE06's shift. The index is at 633 nm, from ε∞ in a finite field, with that spectrum's dispersion. A defect's absorption can pull a cell's index below √ε∞.", "check_against_measurements": {"summary": "Against measurements on deposited films, at their measured densities, this method's mean error, and its root-mean-square error in a change, were: Young's modulus 15% high and 31% (9 cases, and 4 with no value); index 31% high and 76% (10 cases, and 7 with no value); dielectric constant κ 4% low and 23% (13 cases, and 1 with no value). Over amorphous materials of all sorts, they were 1% high and 2% for 50 bond lengths, and 1% high and 13% for 53 coordination numbers. The index did no better than predicting no change. No formation energy or thermal conductivity was compared.", "properties": {"Young's modulus": {"bar": "missed, with an error in a change of 31%, against a bar of 22% and 143% for predicting no change", "least_change_taken_as_resolved": "37%"}, "dielectric constant κ": {"bar": "missed, with an error in a change of 23%, against a bar of 15% and 40% for predicting no change", "least_change_taken_as_resolved": "27%"}, "mean bond length": {"bar": "missed, with an error in a change of 2.7% among films, against a bar of 2% and 22% for predicting no change", "least_change_taken_as_resolved": "4%"}, "mean coordination number": {"bar": "missed, with an error in a change of 13% (15% among films), against a bar of 10% and 69% for predicting no change", "least_change_taken_as_resolved": "17%"}}, "failed": {"refractive index": "an error in a change of 76%, against a bar of 3.5% and 18% for predicting no change"}}, "atoms_in_the_cell": {"B": 36, "Si": 64}, "density_g_per_cm3": 2.424, "youngs_modulus_gpa": 145.66, "mean_coordination": 4.6, "mean_bond_length_angstrom": 2.132, "formation_energy_ev_per_atom": 0.358, "pressure_gpa": -1.07, "bulk_modulus_gpa": 90.041, "shear_modulus_gpa": 59.193, "hse06_gap_between_levels_at_gamma_ev": 0.311, "failures": ["It gave no response to a field. Its gap in r²SCAN is under 0.25 eV, which is too narrow for a finite field."], "structure_from_the_learned_potential": {"cubic_cell_side_angstrom": 11.442, "positions_angstrom": {"B": [[4.598, 2.595, 10.247], [0.698, 1.135, 6.754], [3.465, 1.607, 9.257], [0.472, 1.528, 3.031], [9.281, 3.295, 10.285], [7.517, 3.547, 9.873], [1.589, 7.898, 8.347], [1.616, 0.866, 1.943], [9.682, 4.218, 4.015], [8.499, 1.195, 8.64], [6.932, 7.149, 7.95], [10.241, 1.379, 2.385], [10.266, 0.362, 0.946], [8.636, 2.967, 8.644], [9.937, 2.025, 9.295], [7.201, 1.144, 0.171], [7.226, 0.679, 9.932], [10.549, 0.692, 5.98], [3.756, 5.857, 7.444], [0.128, 1.49, 1.273], [7.05, 2.16, 8.894], [8.603, 9.43, 4.784], [1.588, 8.207, 4.882], [11.224, 2.236, 5.925], [7.978, 10.094, 6.187], [1.878, 1.303, 9.829], [2.287, 6.419, 8.001], [2.886, 5.041, 8.826], [1.429, 11.366, 3.343], [11.375, 5.558, 0.901], [7.369, 6.999, 9.595], [6.331, 2.211, 10.501], [10.589, 3.728, 5.536], [9.889, 9.815, 3.669], [3.132, 1.793, 10.906], [3.027, 7.374, 4.45]], "Si": [[10.216, 6.851, 7.511], [9.549, 7.768, 4.285], [4.362, 4.781, 10.167], [3.353, 1.641, 1.435], [0.179, 6.784, 4.533], [6.756, 8.755, 4.024], [1.094, 2.584, 11.216], [1.292, 10.871, 10.025], [0.424, 2.073, 8.577], [3.067, 3.746, 4.36], [1.925, 5.814, 0.994], [2.42, 11.408, 6.345], [7.4, 2.115, 5.701], [11.218, 10.649, 7.153], [0.942, 8.725, 1.416], [7.791, 7.012, 2.539], [10.777, 7.396, 0.296], [5.963, 5.564, 4.617], [6.833, 1.875, 3.462], [9.614, 8.933, 6.594], [6.637, 10.215, 9.642], [2.645, 8.972, 9.689], [7.322, 9.109, 7.715], [11.277, 8.097, 9.423], [6.646, 5.309, 10.275], [4.961, 7.633, 5.125], [9.262, 0.675, 10.646], [5.204, 5.966, 2.39], [7.977, 3.007, 0.463], [11.204, 5.071, 2.893], [0.738, 3.206, 4.146], [4.497, 4.405, 6.158], [2.88, 7.902, 0.355], [8.67, 0.444, 6.755], [10.72, 4.711, 10.614], [6.942, 5.123, 1.145], [4.621, 9.615, 8.593], [8.112, 5.998, 6.802], [3.378, 11.342, 4.094], [3.103, 3.772, 0.458], [4.447, 1.968, 3.459], [9.329, 6.501, 9.707], [5.043, 8.157, 1.282], [2.443, 6.043, 5.864], [0.197, 5.258, 6.5], [8.825, 3.718, 6.738], [10.742, 0.158, 4.106], [3.834, 3.319, 8.306], [5.765, 2.088, 7.316], [4.165, 0.384, 7.839], [10.515, 10.313, 9.385], [6.832, 8.364, 11.024], [6.937, 0.093, 1.902], [1.544, 9.149, 6.686], [5.238, 10.073, 2.769], [8.912, 2.838, 2.766], [0.559, 9.425, 3.602], [0.909, 4.436, 8.786], [9.102, 10.513, 1.97], [8.314, 5.623, 4.441], [8.746, 8.434, 0.913], [0.653, 10.922, 0.78], [2.98, 5.8, 3.105], [5.041, 7.515, 7.442]]}}, "structure_relaxed_by_dft": {"cubic_cell_side_angstrom": 11.442, "positions_angstrom": {"B": [[4.624, 2.621, 10.206], [0.721, 1.149, 6.735], [3.482, 1.627, 9.202], [0.497, 1.516, 3.028], [9.276, 3.304, 10.262], [7.521, 3.554, 9.879], [1.681, 7.993, 8.408], [1.649, 0.863, 1.931], [9.629, 4.233, 4.031], [8.511, 1.21, 8.603], [6.863, 7.101, 7.965], [10.254, 1.376, 2.378], [10.269, 0.36, 0.923], [8.614, 2.988, 8.62], [9.923, 2.045, 9.278], [7.224, 1.153, 0.173], [7.23, 0.695, 9.926], [10.519, 0.702, 5.984], [3.723, 5.783, 7.357], [0.142, 1.482, 1.245], [7.047, 2.161, 8.859], [8.551, 9.439, 4.768], [1.597, 8.178, 4.923], [11.204, 2.246, 5.935], [7.886, 10.091, 6.194], [1.901, 1.303, 9.815], [2.572, 6.635, 8.128], [2.839, 5.102, 8.854], [1.419, 11.339, 3.348], [11.375, 5.498, 0.906], [7.346, 7.029, 9.611], [6.325, 2.229, 10.448], [10.561, 3.743, 5.514], [9.887, 9.853, 3.697], [3.189, 1.802, 10.867], [3.03, 7.323, 4.399]], "Si": [[10.218, 6.877, 7.513], [9.506, 7.786, 4.286], [4.336, 4.803, 10.2], [3.425, 1.537, 1.389], [0.143, 6.78, 4.472], [6.708, 8.762, 4.037], [1.12, 2.58, 11.21], [1.317, 10.883, 10.067], [0.42, 2.07, 8.556], [3.099, 3.665, 4.323], [1.92, 5.771, 1.023], [2.451, 0.001, 6.338], [7.39, 2.095, 5.653], [11.142, 10.569, 7.079], [0.94, 8.712, 1.436], [7.741, 7.03, 2.579], [10.797, 7.347, 0.311], [5.944, 5.581, 4.626], [6.844, 1.809, 3.421], [9.548, 8.941, 6.562], [6.667, 10.211, 9.676], [2.707, 9.035, 9.781], [7.284, 9.089, 7.731], [11.331, 8.093, 9.414], [6.647, 5.322, 10.305], [4.927, 7.621, 5.125], [9.298, 0.574, 10.578], [5.19, 5.871, 2.398], [7.964, 3.001, 0.486], [11.177, 5.007, 2.883], [0.774, 3.186, 4.136], [4.489, 4.385, 6.102], [2.89, 7.872, 0.409], [8.644, 0.427, 6.739], [10.681, 4.724, 10.608], [6.979, 5.115, 1.172], [4.652, 9.647, 8.624], [8.117, 6.033, 6.832], [3.389, 11.339, 4.076], [3.141, 3.724, 0.494], [4.473, 1.945, 3.423], [9.322, 6.541, 9.722], [5.05, 8.099, 1.324], [2.228, 6.402, 5.987], [0.154, 5.242, 6.503], [8.799, 3.704, 6.69], [10.748, 0.215, 4.099], [3.802, 3.404, 8.307], [5.77, 2.069, 7.259], [4.2, 0.373, 7.806], [10.579, 10.297, 9.355], [6.831, 8.369, 11.078], [6.956, 0.045, 1.857], [1.591, 9.217, 6.719], [5.21, 10.062, 2.727], [8.922, 2.8, 2.814], [0.527, 9.427, 3.641], [0.882, 4.404, 8.771], [9.144, 10.511, 1.962], [8.29, 5.627, 4.507], [8.768, 8.377, 0.966], [0.682, 10.907, 0.804], [2.985, 5.723, 3.122], [5.002, 7.556, 7.442]]}}, "run_times": ["melt and quenches on learned NEPs in LAMMPS, and an anneal on PET-MAD-S 1.6, 6 runs (100 atoms): 5,330 to 5,554 s each on 4 vCPUs (AMD EPYC).", "r²SCAN+rVV10 relaxation in VASP, 6 runs (100 atoms): 430 to 584 s each on 16 vCPUs (AMD EPYC, Intel Xeon).", "r²SCAN response to a field in VASP, 2 runs (100 atoms): 1,564 to 6,594 s each on 16 vCPUs (AMD EPYC).", "r²SCAN+rVV10 force constants in VASP, 2 runs (100 atoms): 281 to 420 s each on 16 vCPUs (AMD EPYC, Intel Xeon).", "r²SCAN+rVV10 elastic constants in VASP, 6 runs (100 atoms): 489 to 862 s each on 16 vCPUs (AMD EPYC, Intel Xeon).", "HSE06 levels in VASP, 4 runs (100 atoms): 42 to 167 s each on 16 vCPUs (AMD EPYC, Intel Xeon).", "r²SCAN optical spectrum in VASP, 4 runs (100 atoms): 297 to 335 s each on 16 vCPUs (AMD EPYC).", "r²SCAN response to a field in VASP, with no result, 2 runs: 24 to 40 s each on 16 vCPUs (AMD EPYC, Intel Xeon)."]}